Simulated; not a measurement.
{"formula": "YRu2P2", "space_group": "I4/mmm", "property": "surface energy and work function", "of": {"face": "(0 0 1)", "terminations": ["Y, with P at 1.21 Å beneath it as cut", "P, with 2 Ru at 1.19 Å beneath it as cut"]}, "method": {"name": "r²SCAN on a slab", "program": "dft", "known_error": "In our r²SCAN tests, work functions were 0.2 eV too low on average and up to 0.7 (37 faces of 16 crystals), and five elements' mean surface energies within 21% of measurement; compounds' are untested."}, "notes": ["The surface stress is rough: in our test on one face of a metal, it went from 0.8 to 1.9 N/m with the mesh and the thickness.", "The cut breaks 24.6 Y–P (3.10 Å), 24.6 Y–Ru (3.13 Å) and 6.2 P–P (2.41 Å) bonds per nm², for the two new faces together.", "The slab's two sides differ, so its energy and stress are their means, and any pair of numbers is in the order of the terminations.", "The slab is bare and stoichiometric. A learned potential (PET-OMat) chose its cut and starting positions, from which r²SCAN relaxed it, with its middle held. A reconstruction may have been missed, and no other thickness was tried."], "values": {"mean_surface_energy_J_per_m2": 1.23, "work_function_eV": [2.89, 4.95], "mean_tensile_surface_stress_averaged_over_directions_N_per_m": 0.4, "outer_atoms_move_out_from_slab_middle_A": [{"Y": -0.24}, {"P": -0.13}]}, "structure": {"cell": {"a": 4.032, "c": 9.569}, "sites": [["Y", "2a", 0, 0, 0], ["Ru", "4d", 0, 0.5, 0.25], ["P", "4e", 0, 0, 0.3739]], "relaxed_in": "r²SCAN", "starting_structure": "a calculated one from the Materials Project", "slab": {"atoms": 15, "thickness_A": 14.4, "surface_cell": {"a": 4.03, "b": 4.03, "gamma": 90.0}}}, "ground_state": {"method": "r²SCAN", "program": "dft", "energy_above_hull_meV_per_atom": 0, "magnetic_order": "none"}, "notes_on_the_results": {"notes": ["Another cut of this face gives 1.26 J/m²."]}, "run_times": {"this_property": ["The learned potential PET-OMat, first guess at the structure, which DFT may not use (5 atoms): 8 s on 4 vCPUs (AMD EPYC).", "The learned potential PET-OMat, screening and relaxations of candidate slabs, 3 runs (at most 112 atoms): from 33 s (1 face) to 2.0 min (13 faces) on 16 vCPUs (AMD EPYC), summing to 3.3 min.", "r²SCAN relaxation in a fixed cell, 4 runs (cell with vacuum): from 14 s (15 atoms, 81 k-points, 5 steps) to 37 s (30 atoms, 45 k-points, 5 steps) on 16 vCPUs (AMD EPYC), summing to 1.9 min.", "r²SCAN single point, 4 runs: from 12 s (5 atoms, 14×14×14 k-mesh) to 50 s (5 atoms, 2,548 k-points) on 4 vCPUs (AMD EPYC), summing to 2.4 min.", "r²SCAN single point, 4 runs: from 19 s (10 atoms, 1,372 k-points) to 52 s (30 atoms, 98 k-points, cell with vacuum) on 16 vCPUs (AMD EPYC), summing to 2.2 min.", "Together these used 2.1 vCPU-hours.", "These runs were for 4 cuts of its faces together."]}}